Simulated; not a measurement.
{"material": "amorphous Si₇₆Zr₁₅Al₉ oxide", "nominal_atomic_percent": {"Al": 3.05, "O": 66.16, "Si": 25.72, "Zr": 5.08}, "how_its_cells_were_made": "The learned potential PET-MAD-S 1.6 cooled 6 melts of about 100 atoms (starting temperature 4000 to 4500 K) at 88 to 99 K/ps, with its pressure corrected to DFT's, to 45% of their starting temperature, and then to 300 K in a few ps. VASP, in r²SCAN+rVV10 without spin, then relaxed each glass's atoms and volume at 0 K. Springs kept the hot anions from pairing. So fast a quench leaves more disorder than a real glass has, and the composition may really crystallise or unmix.", "cell": "Number 1 of 6. One cell's values scatter about the glass's.", "atoms_in_the_cell": {"Al": 4, "O": 68, "Si": 26, "Zr": 5}, "structure": {"method": "A learned potential's quench, last relaxed in r²SCAN+rVV10 by our DFT code.", "cubic_cell_side_angstrom": 11.535, "positions_angstrom": {"Al": [[4.43, 4.77, 7.46], [4.41, 7.07, 5.29], [3.5, 0.16, 10.61], [5.23, 7.86, 7.81]], "O": [[0.71, 5.82, 3.9], [7.94, 10.47, 0.17], [8.73, 5.95, 3.42], [0.78, 3.88, 5.69], [8.76, 10.83, 2.67], [11.39, 5.41, 8.07], [2.77, 10.15, 10.43], [9.48, 7.99, 1.91], [1.91, 8.15, 3.93], [4.87, 3.73, 6.01], [6.75, 3.45, 4.13], [10.18, 0.2, 7.3], [5.36, 2.76, 10.74], [1.29, 5.68, 11.16], [1.67, 11.11, 3.45], [8.68, 9.65, 6.85], [4.39, 8.64, 6.3], [5.23, 10.92, 7.15], [11.5, 9.72, 2.25], [9.11, 3.64, 1.47], [4.74, 2.28, 1.58], [2.9, 1.6, 11.41], [0.55, 0.92, 8.91], [10.58, 3.91, 3.72], [7.67, 3.09, 9.24], [7.6, 0.4, 7.63], [8.54, 9.15, 9.47], [8.72, 5.16, 7.92], [2.43, 6.4, 1.99], [4.46, 8.3, 9.26], [0.73, 3.54, 0.95], [1.93, 8.32, 8.77], [6.94, 7.94, 7.76], [9.71, 11.48, 9.95], [6.64, 0.49, 1.96], [5.57, 1.83, 8.32], [1.18, 3.47, 9.85], [9.29, 1.84, 3.35], [0.4, 7.63, 0.93], [3.3, 0.79, 8.97], [10.26, 5.58, 5.78], [7.93, 8.32, 4.12], [1.88, 1.87, 7.0], [11.46, 0.88, 1.7], [5.46, 4.44, 8.76], [5.4, 7.59, 3.97], [3.23, 4.1, 0.09], [7.6, 3.27, 6.59], [3.21, 5.98, 4.59], [10.83, 11.28, 4.08], [2.84, 7.73, 11.27], [1.88, 10.72, 7.43], [8.53, 0.15, 5.22], [2.92, 1.79, 4.3], [6.02, 10.02, 4.75], [9.64, 7.47, 7.68], [10.06, 2.97, 7.89], [10.31, 9.43, 11.42], [2.75, 4.29, 7.42], [11.36, 9.91, 8.76], [4.8, 6.37, 6.88], [10.46, 7.96, 4.28], [4.14, 11.52, 2.66], [5.95, 1.42, 5.76], [4.91, 11.51, 0.1], [0.61, 8.73, 6.49], [3.53, 10.87, 5.13], [6.56, 9.39, 2.22]], "Si": [[8.53, 3.55, 7.94], [0.24, 11.25, 2.7], [9.09, 10.12, 10.63], [9.13, 7.51, 3.44], [8.75, 11.24, 6.75], [1.64, 4.12, 11.26], [5.09, 0.68, 1.53], [7.45, 10.65, 1.7], [11.35, 4.86, 4.82], [2.11, 6.57, 3.56], [6.03, 3.05, 9.31], [9.26, 0.31, 3.82], [10.77, 8.67, 1.21], [4.04, 2.7, 0.16], [8.41, 8.5, 7.97], [6.07, 0.76, 7.26], [2.0, 0.66, 8.11], [4.8, 10.15, 5.8], [1.78, 6.88, 0.57], [3.05, 8.65, 9.95], [10.82, 11.44, 8.76], [10.03, 5.94, 7.38], [1.09, 9.36, 7.9], [6.31, 3.0, 5.61], [6.44, 8.8, 3.74], [3.12, 0.25, 3.86]], "Zr": [[2.72, 3.2, 5.73], [0.39, 9.14, 4.62], [10.8, 2.79, 1.93], [8.48, 3.99, 3.29], [0.5, 3.54, 8.04]]}}, "density": {"method": "The volume that VASP's r²SCAN+rVV10 gave after the learned potential's quench.", "known_error": "It was 4% from the measured density (root mean square) in 45 oxide glasses and dense films.", "g_per_cm3": 2.58}, "thermal_conductivity": {"method": "Calculated by the harmonic theory of Allen and Feldman, in r²SCAN+rVV10 without spin, by our plane-wave PAW DFT code. That relaxed the cell's atoms again at its volume, to 0.003 eV/Å, and found its force constants by perturbation theory, at 500 eV and Γ. They were interpolated to 4×4×4 wavevectors, with the long-ranged forces of the Born charges. A mode's diffusivity sums its couplings to the others by the heat flux, and we gave that sum's delta function a Gaussian's standard deviation of 1.4 meV, which is four spacings of the lower half of the modes. The modes have Bose–Einstein statistics, and the structure is frozen at every temperature. Anharmonicity, the long free paths of sound waves, any electrons' heat and a film's interfaces are left out.", "known_error": "It usually reads low, and it failed its check on films. For about 55 bulk oxide glasses at room temperature, it gave a median 0.8 of the measured value, and 0.65 to 1.1 for eight in ten. About a quarter of those were measured as diffusivities, which we multiplied by our own heat capacities. For 19 oxide and nitride films the median was 0.8 too, but that range was 0.5 to 1.6, and it predicted the changes between one laboratory's films no better than assuming none. In–Zn and In–Ga–Zn oxides read 0.45 to 0.75, and no oxide of Hf or Zr could be checked. Other temperatures are nearly unchecked, and the cold values can be much lower still, as Si₃N₄'s was at 100 K.", "at_300_k_w_per_m_k": 0.822, "along_x_y_and_z_at_300_k_w_per_m_k": [0.884, 0.783, 0.8], "by_temperature_w_per_m_k": {"100 K": 0.431, "150 K": 0.586, "200 K": 0.691, "250 K": 0.766, "300 K": 0.822, "400 K": 0.901, "500 K": 0.951, "600 K": 0.984}}, "dielectric_response": {"method": "Perturbation theory in r²SCAN+rVV10 by our DFT code, on a shifted 2×2×2 mesh, with the ions' part from the harmonic modes at Γ. One soft mode can dominate that part in a cell.", "known_error": "These weren't themselves checked against measurements. In 356 oxide cells both constants were a median 2% above those of a method in VASP, whose static constant erred by about 25% against measured oxides. That one was 1.6 to 1.8 times too high for five of nine films with much La or Zr, and only 0.4 to 0.6 of the four highest measured constants, those of Nb₂O₅, SrTa₂O₆, LaLuO₃ and a bismuth borate.", "electronic_dielectric_constant": 2.39, "static_dielectric_constant": 5.08, "mean_born_charges_e": {"Al": 2.62, "O": -1.72, "Si": 3.29, "Zr": 4.17}}, "run_times": ["r²SCAN+rVV10 relaxation, perturbation theory with a field and Allen–Feldman sums in our DFT code (103 atoms): 684 s on 16 vCPUs (AMD EPYC)."]}